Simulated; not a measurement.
{"formula": "SrPtBi2", "space_group": "Cmmm", "property": "Bader charges", "method": {"name": "r²SCAN+rVV10, with Bader's analysis of the density", "program": "our DFT code", "known_error": "In our tests on over 100 crystals, our DFT code's and VASP's mean charges of an element differed by 0.01 e in the median, and by about 0.3 e at most, in perchlorates, where our DFT code's match a calculation with all the electrons."}, "notes": ["A Bader charge is not an oxidation state: in a salt it's usually smaller, and in an alloy it also counts how the atoms share the space.", "Our own script averages the atoms' charges, and gives any maximum of the density on a bond between two like atoms of a non-metal or metalloid to those atoms.", "Electrons between the atoms, as in an electride, count as an atom's unless the density has a maximum there.", "The values leave out spin–orbit coupling."], "structure": {"cell": {"a": 6.211, "b": 8.712, "c": 4.322}, "sites": [["Sr", "2a", 0, 0, 0], ["Pt", "2b", 0.5, 0, 0], ["Bi", "4j", 0, 0.3046, 0.5]], "relaxed_in": "r²SCAN+rVV10", "starting_structure": "a calculated one from the Alexandria database"}, "values": {"mean_charges_e": {"Sr": 1.4, "Pt": -1.03, "Bi": -0.18}, "mean_basin_volumes_Å3": {"Sr": 20.8, "Pt": 29.0, "Bi": 33.6}}, "ground_state": {"method": "r²SCAN+rVV10", "program": "our DFT code", "energy_above_hull_meV_per_atom": 41, "magnetic_order": "none"}, "notes_on_the_results": {"notes": ["The remaining notes are on the crystal's structure and ground state.", "Another structure of this formula, one from OQMD in space group Pnma, lies 28 meV per atom below the crystal.", "Spin–orbit coupling takes the ground state's density of states at the Fermi level from 0.17 to 0.21 per eV per atom."]}, "run_times": {"this_property": ["Our DFT code, r²SCAN+rVV10 single point with Bader charges (4 atoms, 1,936 k-points): 11 s on 16 vCPUs (AMD EPYC)."]}}